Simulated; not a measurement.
{"formula": "AuGaS2", "space_group": "Cc", "property": "point defect", "of": {"defect": "Si on Ga's site"}, "method": {"name": "HSE06 supercell at one k-point, with the atoms held where r²SCAN left them after a search in PBEsol, and corrected for its size", "program": "VASP 6.6.1, with our DFT code for the band gap and the permittivities, and pydefect 0.10.1 for the correction"}, "notes": ["Charges from +1 to −3 were calculated, in a supercell of 48 atoms whose images lie 10.6 Å apart. There, at one mean-value k-point, away from Γ, VASP relaxed 20 defect structures with PBEsol, and then, with r²SCAN, the best at each charge that the defect held. A relaxation stops, often at its first step in the second functional, once it is predicted to gain under 4 meV more in the first or 8 meV in the second, and that gain is counted. One that runs out of steps may have up to 50 meV left. The size correction (after Kumagai and Oba) uses a static permittivity of 8.5 to 10.8 by axis.", "Only the nearest neighbours are listed, so longer bonds may be left out.", "The remaining notes are on the crystal's structure and ground state.", "The gap in r²SCAN is typically 20 to 30% too narrow, by our tests.", "With spin–orbit coupling a gap in r²SCAN is usually too narrow, so it needn't be nearer the real one than the gap without."], "caution": "Some of these results are doubtful; see the notes after them.", "values": {"host_band_gap_eV": 2.15, "stable_charges": null, "transition_levels": [{"charges": "+1/-1", "above_valence_band_eV": null, "below_conduction_band_eV": null}]}, "structure": {"cell": {"a": 8.648, "b": 8.611, "c": 6.265, "beta": 131.18}, "sites": [["Au", "4a", 0, 0.0125, 0], ["Ga", "4a", 0.0865, 0.3797, 0.4597], ["S", "4a", 0.1691, 0.38, 0.1793], ["S", "4a", 0.2568, 0.1706, 0.7707]], "relaxed_in": "r²SCAN", "starting_structure": "a calculated one from the Alexandria database"}, "ground_state": {"method": "r²SCAN", "program": "our DFT code", "energy_above_hull_meV_per_atom": 34, "magnetic_order": "none"}, "notes_on_the_results": {"notes": ["VASP then ran HSE06 on six of the defect's structures and on the perfect cell, with the atoms held. Those are the states that were stable in r²SCAN or might become so, and the hybrid hasn't tested any other charge. The valence-band top is the perfect cell's highest level, moved by r²SCAN's step from its k-point to the true top, and the gap of 2.1 eV is HSE06's by our DFT code. These values leave out spin–orbit coupling, which narrows the ground state's gap by 0.15 eV.", "As the Fermi level rises through the gap, the defect's charge seems to go from +1 to −1. (+1/−1) isn't settled: at a charge of 0, the study in r²SCAN, with self-interaction taken out, traps its electron, and the hybrid binds it less than that study does, and by under 0.6 eV if at all, on a structure from that study. Whatever that state's energy, the charges +1 and −1 cross 1.83 eV above the valence-band top and 0.31 eV below the conduction-band bottom, so the donor level is at least that deep. The charge of −1 may not be stable at all, since the state at a charge of 0 may lie lower.", "Counting from the valence-band top, the study from r²SCAN's energies, in the same gap, has (+1/0) at 1.65 eV; (0/−1) at 1.82 eV; (−1/−2) at 2.12 eV. That study's energy at a charge of 0 isn't plain r²SCAN's, whose self-interaction tends to spread a carrier. The trapped electron's energy is taken from its orbital, as calculated in the same structure without that carrier. Not all of that study's levels are settled.", "At a charge of +1, it has 4 S at 2.17 Å, where Ga had 4 S at 2.29 to 2.33 Å. At a charge of −1, it has 3 S at 2.32 to 2.34 Å, where Ga had 4 S at 2.29 to 2.33 Å (of which 1 S is now 3.13 Å away), and one S atom has moved 1.0 Å away from the defect's site.", "With self-interaction taken out, the study in r²SCAN traps an electron 0.49 eV from the conduction-band bottom, at a charge of 0. Methods can differ by half an eV or more on such a carrier, even on one structure.", "These further numbers aren't settled. A state at a charge of 0 isn't counted, since a carrier is bound less than in r²SCAN with its self-interaction taken out. If it is counted, then by HSE06's own states, at +1, 0, −1, −2 and −3, the metastable (+1/0) lies 0.09 eV below the conduction-band bottom.", "The remaining notes are on the crystal's structure and ground state.", "Learned potentials relaxed some other structures of this formula and put them higher, and DFT didn't calculate them, so one may still be lower."], "on_the_method": {"known_error": "Twenty donors' levels were 0.13 eV from measured ones on average, but the eight deeper than 0.1 eV were 0.3 off and the worst 1.2."}}, "run_times": {"this_property": ["Our DFT code, r²SCAN single point (8 atoms, 60 k-points): 22 s on 4 vCPUs (Intel Xeon).", "Our DFT code, HSE06 single point with band energies (8 atoms, 60 k-points, bands at 4 k-points): 75 s on 16 vCPUs (Intel Xeon).", "Our DFT code, r²SCAN single point with band energies (8 atoms, 5×5×5 k-mesh, bands at 4 k-points): 6 s on 4 vCPUs (AMD EPYC).", "Our DFT code, r²SCAN DFPT Γ-point phonons, permittivity and Born charges with their ground state (8 atoms, 100 k-points, further k-points of its own for the field's response): 90 s on 16 vCPUs (Intel Xeon).", "pydefect, finite-size charge corrections, 33 runs: 2 to 3 s each on 4 vCPUs (AMD EPYC), summing to 73 s.", "Its runs, timed or not, include those on the perfect crystal, and the semilocal search for the defect's structures."]}}